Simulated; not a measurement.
{"formula": "FeNi4Pt", "space_group": "C2/m", "property": "orbital make-up of the electronic states", "method": {"name": "r²SCAN, with Löwdin's projections of the states", "program": "our DFT code", "known_error": "In our tests on 61 crystals, our DFT code and VASP agreed within 0.05 eV on a centre and 1 point on a share nine times in ten, but another choice of orbitals often changes a share by 10 to 60% of itself, and typically moves a centre by 0.1 eV, or by 0.3 for an early metal's d and 0.7 for a metal's p."}, "notes": ["Our DFT code projects the states on free atoms' orbitals, made orthogonal by Löwdin's method, and our own script averages over energy, so counts and shares are approximate.", "A shell's centre is the mean energy of the middle 80% of its filled states, over all its element's atoms, and its marks are the means around their 10% and 90% points. Its count includes its share of the bonds, so a formally empty shell has one too.", "Energies are from the Fermi level, and states are counted down to −12 eV. A shell may have gaps between its marks, so its centre is a mean and needn't be a level. Weight in a distant band can pull a mark far out, and the centre too.", "Densities of states are of both spins, and are converged to about 5%, except beside narrow peaks and in dips. Those at the Fermi level are averaged over about 0.1 eV, so beside a steep edge they take in its tail.", "The rest of the states lies in shells that aren't named, such as most elements' outer s, or in no orbital, as between the atoms. Most metals' empty p shells aren't projected on, so their neighbours' counts and shares take in part of that weight.", "These states are calculated without spin–orbit coupling, which would split Pt 5d.", "The remaining notes are on the crystal's structure and ground state.", "r²SCAN puts the magnetic metals Cr, Fe and Co too low in energy beside many of their compounds, so one that has been made can seem unstable, most of all where that element is among its competing phases.", "r²SCAN can give a metal moments that are too large, or that the real one lacks, and can choose the wrong order."], "values": {"filled_shells": {"Fe 3d": {"electrons_per_atom": 6.6, "centre_eV": -3.62, "lower_mark_eV": -5.6, "upper_mark_eV": -1.2}, "Ni 3d": {"electrons_per_atom": 8.8, "centre_eV": -2.2, "lower_mark_eV": -4.3, "upper_mark_eV": -0.8}, "Pt 5d": {"electrons_per_atom": 9.0, "centre_eV": -4.17, "lower_mark_eV": -5.9, "upper_mark_eV": -1.2}}, "states_at_the_fermi_level_per_eV_per_atom": 0.59, "mean_states_per_eV_per_atom_in_ranges_from_the_fermi_level": {"−1.5 to 0 eV": 1.54, "−0.3 to 0 eV": 0.68, "0 to 0.3 eV": 0.69, "0 to 1.5 eV": 0.81}, "shares_at_the_fermi_level_percent": {"Ni 3d": 68, "Fe 3d": 8, "Pt 5d": 8, "the rest": 15}, "states_at_the_fermi_level_per_eV_per_atom_of_its_element": {"Fe 3d": 0.29, "Ni 3d": 0.6, "Pt 5d": 0.29}}, "structure": {"cell": {"a": 8.003, "b": 3.597, "c": 5.117, "beta": 108.5}, "sites": [["Fe", "2a", 0, 0, 0], ["Ni", "4i", 0.3289, 0, 0.1591], ["Ni", "4i", 0.3355, 0, 0.6774], ["Pt", "2c", 0, 0, 0.5]], "relaxed_in": "r²SCAN", "starting_structure": "a calculated one from the Alexandria database"}, "ground_state": {"method": "r²SCAN", "program": "our DFT code", "energy_above_hull_meV_per_atom": 19, "magnetic_order": "ferromagnetic"}, "notes_on_the_results": {"notes": ["Within 1.5 eV of the Fermi level the density of states, per eV and atom and averaged over about 0.1 eV, is highest (2.67) at −1.35 eV. Within 1.5 eV of the Fermi level it is lowest (0.52) at the upper end of that range.", "The remaining notes are on the crystal's structure and ground state.", "The crystal's relaxation began in space group Immm with 6 atoms in the primitive cell, and didn't keep that symmetry."]}, "run_times": {"this_property": ["Our DFT code, r²SCAN single point with density of states (12 atoms, 11×11×11 k-mesh, 20×20×20 k-mesh for the density of states, spin-polarised): 11 min on 16 vCPUs (Intel Xeon)."]}}